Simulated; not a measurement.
{"formula": "NiTi6N3", "space_group": "P2_1/m", "property": "electric field gradients and quadrupole couplings", "method": {"name": "r²SCAN", "program": "our DFT code", "known_error": "In our tests on 74 crystals, 83 quadrupole couplings of various elements lay typically 10% from the measured ones, and within 25% four times in five, though small ones can be far off."}, "notes": ["The gradients are for atoms at rest. Vzz is the tensor's principal value of largest size. A coupling is the size of eQVzz/h, for the isotope's tabulated quadrupole moment Q (Stone, IAEA, INDC(NDS)-0833, 2021). A site's number counts its element's sites in the structure's order.", "The gradient at Ni is less sure than the known error says. In our repeats of gradients over 0.3 × 10²¹ V/m² that passed our other checks, our DFT code's and VASP's sizes differed by over a quarter at 17 of 48 sites of Ni and 12 of 44 of Ir, against 4% of all others."], "caution": "Some of these results are doubtful; see the notes after them.", "structure": {"cell": {"a": 9.023, "b": 2.999, "c": 9.484, "beta": 110.47}, "sites": [["Ni", "2e", 0.1282, 0.25, 0.3889], ["Ti", "2e", 0.035, 0.25, 0.8714], ["Ti", "2e", 0.2704, 0.25, 0.1624], ["Ti", "2e", 0.4315, 0.25, 0.7213], ["Ti", "2e", 0.6455, 0.25, 0.5615], ["Ti", "2e", 0.659, 0.25, 0.063], ["Ti", "2e", 0.863, 0.25, 0.3706], ["N", "2e", 0.2281, 0.25, 0.7816], ["N", "2e", 0.4639, 0.25, 0.3582], ["N", "2e", 0.8521, 0.25, 0.9796]], "relaxed_in": "r²SCAN", "starting_structure": "a calculated one from the Alexandria database"}, "values": {"sites": {"Ni": {"Vzz_1e21_V_per_m2": 5.15, "asymmetry": 0.5, "isotope": "61Ni", "quadrupole_coupling_size_MHz": 20.2, "highest_NQR_line_MHz": 10.5}, "Ti1": {"Vzz_1e21_V_per_m2": 2.82, "asymmetry": 0.41, "isotope": "49Ti", "quadrupole_coupling_size_MHz": 16.8, "highest_NQR_line_MHz": 3.54}, "Ti2": {"Vzz_1e21_V_per_m2": 6.31, "asymmetry": 0.59, "isotope": "49Ti", "quadrupole_coupling_size_MHz": 37.7, "highest_NQR_line_MHz": 7.78}, "Ti3": {"Vzz_1e21_V_per_m2": 4.57, "asymmetry": 0.66, "isotope": "49Ti", "quadrupole_coupling_size_MHz": 27.3, "highest_NQR_line_MHz": 5.59}, "Ti4": {"Vzz_1e21_V_per_m2": 1.28, "asymmetry": 0.41, "isotope": "49Ti", "quadrupole_coupling_size_MHz": 7.65, "highest_NQR_line_MHz": 1.61}, "Ti5": {"Vzz_1e21_V_per_m2": 3.54, "asymmetry": 0.19, "isotope": "49Ti", "quadrupole_coupling_size_MHz": 21.1, "highest_NQR_line_MHz": 4.51}, "Ti6": {"Vzz_1e21_V_per_m2": 3.61, "asymmetry": 0.38, "isotope": "49Ti", "quadrupole_coupling_size_MHz": 21.6, "highest_NQR_line_MHz": 4.55}, "N1": {"Vzz_1e21_V_per_m2": 0.71, "asymmetry": 0.76, "Vzz_axis": "towards a neighbouring Ti", "isotope": "14N", "quadrupole_coupling_size_MHz": 0.351, "highest_NQR_line_MHz": 0.329}, "N2": {"Vzz_1e21_V_per_m2": 0.34, "asymmetry": 0.9, "Vzz_axis": "at 49° to its shortest bond (to Ti)", "isotope": "14N", "quadrupole_coupling_size_MHz": 0.167, "highest_NQR_line_MHz": 0.163}, "N3": {"Vzz_1e21_V_per_m2": 1.34, "asymmetry": 0.33, "Vzz_axis": "towards a neighbouring Ti", "isotope": "14N", "quadrupole_coupling_size_MHz": 0.664, "highest_NQR_line_MHz": 0.552}}}, "ground_state": {"method": "r²SCAN", "program": "our DFT code", "energy_above_hull_meV_per_atom": 72, "magnetic_order": "none"}, "notes_on_the_results": {"notes": ["By Löwdin's projections, N1's p orbital along the axis of Vzz holds 1.42 electrons, and the two across it 1.43 each on average; N2's p orbital along the axis of Vzz holds 1.41 electrons, and the two across it 1.42 each on average; N3's p orbital along the axis of Vzz holds 1.41 electrons, and the two across it 1.43 each on average. These counts move charge from anions to cations, so they compare only between sites with like neighbours, and to about 0.03 electron. In our tests an imbalance of under 0.2 electron followed the gradient poorly.", "At Ni, Ti1, Ti2, Ti3, Ti4, Ti5 and Ti6, a coarser mesh of k-points may change the gradient by up to a quarter, or by 0.04 × 10²¹ V/m² where it is small.", "Where the asymmetry is near 1, Vzz's sign and axis say little."]}, "run_times": {"this_property": ["Our DFT code, r²SCAN single point with electric field gradients, 2 runs (20 atoms): 43 s (390 k-points) and 81 s (770 k-points) on 16 vCPUs (Intel Xeon).", "Our DFT code, r²SCAN single point (20 atoms, 390 k-points): 45 s on 16 vCPUs (Intel Xeon).", "Together these used 45 vCPU-minutes."]}}